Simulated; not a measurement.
{"formula": "YAgO2", "space_group": "Pnma", "property": "refractive index and optical absorption", "method": {"name": "r²SCAN by independent particles, moved to HSE06's gap, without excitons, local fields, phonons or spin–orbit coupling", "program": "dft", "known_error": "In our tests on 54 crystals with direct gaps over 1.2 eV, it missed the refractive index measured below the gap by 3% on average, while Abbe numbers were about a quarter too high, and absorption near the edge was often only half the measured."}, "notes": ["The onsets share the error of HSE06's gap. In our tests on 80 compounds of Cu or Ag, HSE06 missed the measured gap by 0.35 eV on average, and was usually too narrow.", "The remaining notes are on the crystal's structure and ground state.", "r²SCAN puts Cu's and Ag's filled d levels too high, so such a compound's gap is typically 0.8 to 1.5 eV too narrow, and can close."], "caution": "The crystal's structure or ground state is in some doubt; see the notes after the results.", "structure": {"cell": {"a": 11.474, "b": 3.489, "c": 5.882}, "sites": [["Ag", "4c", 0.096, 0.25, 0.0034], ["Y", "4c", 0.3615, 0.25, 0.0006], ["O", "4c", 0.0437, 0.25, 0.6627], ["O", "4c", 0.214, 0.25, 0.2825]], "relaxed_in": "r²SCAN", "starting_structure": "a calculated one from the Open Quantum Materials Database"}, "values": {"refractive_index_at_long_wavelengths": 2.18, "electronic_permittivity": 4.74, "refractive_index_at_589_nm": 2.26, "refractive_index_at_589_nm_by_polarisation": {"along a": 2.29, "along b": 2.27, "along c": 2.21}, "birefringence_at_long_wavelengths": 0.059, "birefringence_at_589_nm": 0.079, "abbe_number": 18, "onset_of_direct_absorption_at_1_per_μm_eV": 3.56, "onset_above_band_gap_eV": 0.62, "onset_of_direct_absorption_at_10_per_μm_eV": 4.08, "direct_absorption_at_589_nm_per_μm": 0, "efficiency_of_an_ideal_solar_cell_0.5_μm_thick_by_direct_absorption_percent": 1.0}, "ground_state": {"method": "r²SCAN", "program": "dft", "energy_above_hull_meV_per_atom": 57, "magnetic_order": "none"}, "notes_on_the_results": {"notes": ["Every transition is moved up by 0.84 eV, which makes the least direct gap 2.94 eV, as in HSE06. That is also its band gap.", "The transition across r²SCAN's least direct gap, at Γ, is forbidden or nearly so: its Kane energy 2|p|²/m is under 0.01 eV. The first transition at that point whose mean Kane energy is 1 eV or more lies 0.72 eV higher.", "Direct absorption that is under 1 per μm, but can still matter in a thick piece, begins at the least direct gap of 2.94 eV.", "Some polarisation reaches 1 per μm at 3.54 eV, and at 3.66 eV all of them do, a spread of 0.12 eV. By axis, it is first reached at 3.54 eV along a, 3.62 eV along b and 3.66 eV along c.", "Up to 10 eV, the mean ε₂, smoothed by 0.1 eV, has peaks of 4.4 at 4.9 eV, 4.9 at 5.6 eV and 5.1 at 7.1 eV.", "Sunlight (AM1.5G) offers 2.2 mA/cm² above the band gap of 2.94 eV, of which a film 500 nm thick on a mirror, with no reflection at its front, absorbs 0.4. With only the radiative loss of a perfect absorber with that gap, a film's efficiency would be 1.0%.", "The remaining notes are on the crystal's structure and ground state.", "The crystal's relaxation began in space group P2_12_12_1 with 16 atoms in the primitive cell, and ended within 0.03 Å of the higher symmetry of space group Pnma.", "The crystal lies 57 meV per atom above another structure of this formula, one from the Materials Project in space group P6_3/mmc."]}, "run_times": {"this_property": ["HSE06 single point with band energies (16 atoms, 40 k-points, bands at 3 k-points): 19 s on 16 vCPUs (AMD EPYC).", "r²SCAN single point with independent-particle optics (16 atoms, 72 k-points, 154 bands, k·p interpolation between the k-points): 2.2 min on 4 vCPUs (Intel Xeon).", "r²SCAN single point with independent-particle optics (16 atoms, 72 k-points, 1 k-point for the optics, 44 empty bands): 40 s on 4 vCPUs (Intel Xeon).", "Together these used 17 vCPU-minutes."]}}